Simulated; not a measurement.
{"formula": "C5H2Cl2N4", "space_group": "P2_12_12_1", "property": "relaxed structure and formation energy", "method": {"name": "r²SCAN+rVV10", "program": "dft", "known_error": "On molecular and organic crystals with hydrogen in our tests, none with a Hubbard U, it put 14 formation energies 0.1 eV per atom below their measured enthalpies, and made volumes 5% too small, on average. Its competing phases and elements may have used any of our builds. Put on one zero, their energies agreed within 0.13 meV per atom in nine of ten, but about one magnetic run in fifty ended in another state."}, "notes": ["The hull is built from a list of measured and predicted phases of these elements, in the same method. Most of those were relaxed by a learned potential and then loosely by DFT, which in a few left the potential's cell as it was.", "The cohesive energy is relative to free atoms, and not to free molecules.", "An organic compound can lie far above the hull and still keep, since its bonds change only over high barriers.", "The groups are judged by their atoms' distances, and leave out bonds to metals.", "A label such as C1 counts that element's sites, in the structure's order.", "The formation energy is relative to graphite, H₂ molecules, N₂ molecules and Cl₂ molecules.", "Our list of phases has no other structure of this formula, so none was compared.", "In a crystal of molecules, the gap in r²SCAN+rVV10 was typically 35 to 45% narrower than by G₀W₀ in our tests."], "values": {"formation_energy_eV_per_atom": -0.042, "energy_above_hull_meV_per_atom": 179, "cohesive_energy_eV_per_atom": 5.04, "band_gap_eV": 3.51, "gap_is_direct": false, "least_direct_gap_eV": 3.55, "density_g_per_cm3": 1.84, "volume_Å3_per_atom": 13.11, "magnetic_order": "none", "covalent_groups_of_non_metals_per_formula_unit": {"C5H2Cl2N4": 1}, "dimensions_of_bonding": 0, "is_polar": false, "nearest_neighbours_Å": {"H–N": 1.05, "C–H": 1.08, "C–N": 1.32, "C–Cl": 1.72}, "neighbours": {"C1": "2 N at 1.32 and 1.33 Å (129° apart) and 1 Cl at 1.74 Å", "C2": "1 N at 1.32 Å, 1 C at 1.38 Å (N–C–C 120°) and 1 Cl at 1.72 Å", "C3": "1 H at 1.08 Å and 2 N at 1.33 and 1.35 Å (N–C–N 114°)", "C4": "2 N at 1.34 and 1.36 Å and 1 C at 1.41 Å", "C5": "1 N at 1.36 Å and 2 C at 1.38 and 1.41 Å", "H1": "1 N at 1.05 Å, facing 1 N at 1.72 Å (N–H···N 164°)", "H2": "1 C at 1.08 Å", "N1, N2 and N4": "2 C at 1.32 to 1.36 Å (105 to 117° apart)", "N3": "1 H at 1.05 Å and 2 C at 1.35 and 1.36 Å (C–N–C 106°)", "Cl1 and Cl2": "1 C at 1.72 to 1.74 Å"}, "lowest_mixture_of_other_formulas": [{"formula": "C", "share_of_atoms": 0.346}, {"formula": "N2", "space_group": "P4_2/mnm", "share_of_atoms": 0.269, "formation_energy_eV_per_atom": -0.047, "structure_is_from": "the Materials Project"}, {"formula": "NH4Cl", "space_group": "P-43m", "share_of_atoms": 0.231, "formation_energy_eV_per_atom": -0.706, "structure_is_from": "the Materials Project"}, {"formula": "C2Cl6", "space_group": "Pnma", "share_of_atoms": 0.154, "formation_energy_eV_per_atom": -0.301, "structure_is_from": "the Materials Project"}], "energy_above_that_mixture_meV_per_atom": 179}, "measured": ["The calculation began from the structure of COD 2018323 (doi:10.1107/S0108270111043575).", "Measured: volume 13.51 Å³/atom (120 K, diffraction)."], "structure": {"cell": {"a": 5.491, "b": 9.544, "c": 13.006}, "sites": [["C", "4a", 0.0275, 0.0062, 0.0853], ["C", "4a", 0.017, 0.2722, 0.3921], ["C", "4a", 0.0428, 0.1832, 0.7628], ["C", "4a", 0.2137, 0.559, 0.8194], ["C", "4a", 0.2228, 0.2991, 0.3342], ["H", "4a", 0.0895, 0.886, 0.7734], ["H", "4a", 0.1932, 0.2176, 0.81], ["N", "4a", 0.0127, 0.551, 0.758], ["N", "4a", 0.1072, 0.8767, 0.0667], ["N", "4a", 0.109, 0.7769, 0.7809], ["N", "4a", 0.1607, 0.5477, 0.3596], ["Cl", "4a", 0.0872, 0.6041, 0.0911], ["Cl", "4a", 0.2002, 0.1398, 0.0311]], "relaxed_in": "r²SCAN+rVV10", "before_relaxation": {"source": "a measured one from the Crystallography Open Database", "space_group": "P2_12_12_1", "cell": {"a": 5.572, "b": 9.582, "c": 13.159}, "sites": [["C", "4a", 0.0199, 0.0043, 0.0851], ["C", "4a", 0.0226, 0.2719, 0.3923], ["C", "4a", 0.0365, 0.1864, 0.7618], ["C", "4a", 0.2142, 0.5621, 0.8197], ["C", "4a", 0.2224, 0.2978, 0.335], ["H", "4a", 0.1064, 0.8775, 0.7767], ["H", "4a", 0.1678, 0.2132, 0.8035], ["N", "4a", 0.0142, 0.5539, 0.7586], ["N", "4a", 0.1017, 0.875, 0.0665], ["N", "4a", 0.1121, 0.7792, 0.7811], ["N", "4a", 0.1656, 0.5459, 0.3601], ["Cl", "4a", 0.0828, 0.604, 0.0907], ["Cl", "4a", 0.1879, 0.1381, 0.0307]]}}, "notes_on_the_results": {"notes": ["DFT reaches this structure both by itself and after a learned potential has taken the relaxation's first steps. No distortion of lower symmetry was looked for, except any that an order of spins or orbitals brings, so the crystal may be unstable against one.", "The strongest bonds, judged by their lengths, form separate C₅H₂N₄Cl₂ groups, and the shortest contact between those is H–N at 1.72 Å. Between atoms other than H it is N–N at 2.75 Å.", "No moments survive from a start with parallel spins.", "The band gap is indirect, from Γ to the zone-boundary point k = (0.5, 0, 0). The least direct gap lies at the zone-boundary point k = (0.5, 0, 0). Here k is in the reciprocal axes of the conventional cell."]}, "run_times": {"relaxation_and_ground_state": ["The learned potential PET-MAD, first guess at the structure, which DFT may not use (52 atoms): 22 s on 4 vCPUs (AMD EPYC).", "r²SCAN+rVV10 single point, 2 runs (52 atoms, 16 k-points, spin-polarised): 33 to 53 s each on 16 vCPUs (Intel Xeon).", "r²SCAN+rVV10 relaxation, 4 runs (52 atoms): from 17 s (8 k-points, 8 steps) to 54 s (16 k-points, 14 steps) on 16 vCPUs (Intel Xeon), summing to 2.0 min.", "r²SCAN+rVV10 single point with band energies, 2 runs (52 atoms, 16 k-points): 21 s (bands at 15 k-points) and 81 s (bands at 43 k-points) on 16 vCPUs (Intel Xeon).", "Together these used 84 vCPU-minutes."]}}